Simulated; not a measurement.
{"formula": "Sc0.5Hf0.5CoGe", "space_group": "Pnma", "property": "random alloy", "of": {"alloy": "Sc1-xHfxCoGe", "x": 0.5}, "method": {"name": "r²SCAN on a special quasirandom cell of 60 atoms, at 0 K and without the entropy of mixing", "program": "The DFT code, and icet 4.0 for the arrangement", "known_error": "We have no test on such alloys, and in our tests on eight alloys of two metals, the mixing energy missed the measured or fitted one by 17 meV per atom on average, and by 48 in Cu–Au."}, "notes": ["In our tests on metals, r²SCAN made strong magnets' moments 14% too large on average, and gave moments to many that have no magnetic order, which can also shift a mixing energy.", "r²SCAN puts the magnetic metals Cr, Fe and Co too low in energy beside many of their compounds, so one that has been made can seem unstable, most of all where that element is among its competing phases. In our tests, the formation energies of CoSb, Co₂P, Zr₂Co, HfCo₂, FeGe, FeSi and Cr₃Si lay about 0.1 to 0.2 eV per atom above measured ones, but those of Pt's alloys with Cr or Fe (CrPt₃, FePt, FePt₃ and Fe₃Pt) lay about as far below."], "caution": "Some of these results are doubtful; see the notes after them.", "structure": {"cell": {"a": 6.458, "b": 4.068, "c": 6.944}, "sites": [[{"Sc": 0.5, "Hf": 0.5}, "4c", 0.0097, 0.25, 0.2028], ["Co", "4c", 0.3398, 0.25, 0.9383], ["Ge", "4c", 0.2145, 0.25, 0.6056]], "relaxed_in": "r²SCAN", "starting_structure": "one between the relaxed ScCoGe and HfCoGe, both begun in the structure of ScCoGe, which is a calculated one from the Materials Project"}, "values": {"mixing_energy_meV_per_atom": 3.7, "interaction_parameter_eV_per_shared_site": 0.044, "formation_energy_eV_per_atom": -0.654, "net_spin_moment_μB_per_atom": 0.2, "mean_sizes_of_spin_moments_in_atomic_spheres_μB": {"Sc": 0.1, "Hf": 0.08, "Co": 0.81}, "density_g_per_cm3": 8.86, "volume_Å3_per_atom": 15.2, "volume_above_vegards_law_percent": -0.4}, "ground_state": {"method": "r²SCAN", "program": "dft", "energy_above_hull_meV_per_atom": 4}, "notes_on_the_results": {"notes": ["Those differ slightly, which adds to the error of any difference between the runs, and can by itself fail a check.", "The mixing energy takes the end members on the cell's own k-points, and would be 3.6 meV per atom with them on their usual meshes. In our tests on small cells of metals, the k-points left errors of up to 4 meV per atom in the mixing energy.", "The cell's spins were started in the ferromagnetic order that was found for HfCoGe. Another cell, which was started in ScCoGe's order, gave a mixing energy of 11.4 meV per atom, at x = 0.5. No other start was tried, so a lower state may exist, and a real alloy's spins may be disordered. The mixing energy is taken from each end member's own lowest state, which for ScCoGe is antiferromagnetic.", "The structure is the supercell's average, in ScCoGe's symmetry, and the atoms lie up to 0.07 Å from its sites. A learned potential took the relaxation's first steps, and DFT finished it.", "The formation energy is relative to hcp Sc (ferromagnetic in r²SCAN, unlike the real metal; the moments lower that metal by about 40 meV per Sc atom), hcp Hf, ferromagnetic fcc Co (lower in r²SCAN than its usual form) and diamond Ge."]}, "run_times": {"this_property": ["r²SCAN single point, 4 runs (12 atoms): from 13 s (240 k-points, light settings) to 2.2 min (504 k-points, spin-polarised) on 4 vCPUs, summing to 3.0 min.", "r²SCAN single point, 17 runs (spin-polarised): from 8 s (12 atoms, 252 k-points, light settings) to 47 s (24 atoms, 5×5×5 k-mesh, light settings) on 16 vCPUs, summing to 6.9 min.", "r²SCAN relaxation (12 atoms, 224 k-points, spin-polarised, 6 steps): 55 s on 4 vCPUs (Intel Xeon 6975P-C).", "r²SCAN relaxation (12 atoms, 224 k-points, spin-polarised, 6 steps): 6 s on one H100 GPU.", "r²SCAN relaxation, 3 runs (spin-polarised, 6 steps): from 25 s (12 atoms, 224 k-points) to 46 s (24 atoms, 120 k-points) on 16 vCPUs (AMD EPYC), summing to 99 s.", "r²SCAN single point, 4 runs (spin-polarised, light settings): from 39 s (24 atoms, 126 k-points) to 2.2 min (12 atoms, 240 k-points) on 16 vCPUs (AMD EPYC), summing to 4.7 min.", "r²SCAN single point with band energies, 2 runs (24 atoms, 240 k-points, spin-polarised): 84 s (bands at 66 k-points) and 2.3 min (bands at 198 k-points) on 16 vCPUs (AMD EPYC).", "The learned potential PET-OMat, first guess at the structure, which DFT may not use (12 atoms): 7 s on 4 vCPUs (Intel Xeon).", "r²SCAN single point, 2 runs (12 atoms): 27 s (240 k-points, light settings) and 29 s (54 k-points, spin-polarised) on 4 vCPUs (Intel Xeon).", "r²SCAN single point, 24 runs (spin-polarised): from 8 s (12 atoms, 270 k-points, light settings) to 18 min (48 atoms, 150 k-points) on 16 vCPUs, summing to 53 min.", "r²SCAN relaxation, 4 runs (spin-polarised): from 26 s (12 atoms, 224 k-points, 7 steps) to 8.3 min (48 atoms, 4×4×4 k-mesh, 7 steps) on 16 vCPUs, summing to 17 min.", "r²SCAN single point with band energies (12 atoms, 540 k-points, bands at 224 k-points, spin-polarised): 29 s on 16 vCPUs (AMD EPYC).", "The learned potential PET-OMat, relaxations of the shaken end members, with the choice of their supercell, 2 runs: 24 s (48 atoms) and 25 s (60 atoms) on 4 vCPUs (Intel Xeon).", "icet and the learned potential PET-OMat, search for a special quasirandom structure, and its relaxation to start DFT from, 2 runs: 30 s (60 atoms) and 30 s (48 atoms) on 4 vCPUs (Intel Xeon).", "Together these used 24 vCPU-hours and 6 s of an H100.", "Its runs, timed or not, include those on its pure end members."]}}